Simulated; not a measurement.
{"formula": "VFeB4", "space_group": "P6/mmm", "property": "magnetocrystalline anisotropy and orbital moments", "method": {"name": "r²SCAN with spin–orbit coupling, in the projected form, by second variation, summed by tetrahedra", "program": "dft", "known_error": "On 20 ferromagnetic metals in our tests, given their measured structures and orders, it had the measured easy direction for 16 and the anisotropy constant within a factor of two for 10, but another order can reverse its sign. r²SCAN has no unique form for spins that can tilt. On 60 random magnets with small cells, in the DFT code but with smearing, older PAW data and coarser k-meshes, the spin–orbit part in its multicollinear form, which we trust less, differed from the projected form's by a median of 21%, and had the other sign for 6. In the projected form, second variation came within 10% of self-consistent runs for 56 of the 58 of those that had both."}, "notes": ["These values belong to the calculated collinear order, which may well not be the real one, and another order would have others.", "The anisotropy is for 0 K, and includes the dipolar energy. We haven't tested the orbital moments against measurements.", "The remaining notes are on the crystal's structure and ground state.", "r²SCAN puts the magnetic metals Cr, Fe and Co too low in energy beside many of their compounds, so one that has been made can seem unstable, most of all where that element is among its competing phases.", "r²SCAN can give a metal moments that are too large, or that the real one lacks, and can choose the wrong order."], "caution": "The crystal's structure or ground state is in some doubt; see the notes after the results.", "structure": {"cell": {"a": 2.987, "c": 5.953}, "sites": [["V", "1a", 0, 0, 0], ["Fe", "1b", 0, 0, 0.5], ["B", "4h", "1/3", "2/3", 0.2519]], "relaxed_in": "r²SCAN", "starting_structure": "a calculated one from the Open Quantum Materials Database"}, "values": {"anisotropy_constant_MJ_per_m3": 0.2, "anisotropy_energy_meV_per_magnetic_atom": 0.058, "easy_axis": "c", "hard_axis": "a", "direction_is_clear_of_the_k_point_error": true, "orbital_moments_μB": {"spins along c": {"Fe": 0.036}, "spins along [120]": {"Fe": 0.026}}}, "ground_state": {"method": "r²SCAN", "program": "dft", "energy_above_hull_meV_per_atom": 96, "magnetic_order": "antiferromagnetic"}, "notes_on_the_results": {"notes": ["In the calculated order, spins are opposed in 2/3 of the Fe–Fe pairs at 2.99 Å. The real crystal's pattern can be another.", "Spin–orbit coupling is added to the collinear state by second variation. In r²SCAN the spin moments within atomic spheres are Fe ±2.21 μB.", "The easiest direction is c. Spins along [120] cost 0.058 meV per magnetic atom more, and along a, the hardest, 0.160. The barrier between the first two is K = 0.200 MJ/m³, to within about 0.007 from the k-points and how they are summed. The order has less symmetry than the crystal, and this is for the domain whose spins are reversed by the shortest step along [110] and kept by that along a.", "In meV per magnetic atom, the energy along [120] less that along c is made of +0.067 from spin–orbit coupling in second variation with smearing, −0.004 from removing the smearing and −0.005 from the dipolar fields between the atoms (without a sample's shape). Half the change in each element's spin–orbit energy is V +0.022, Fe +0.043, B +0.000. That splits what two elements cause together equally between them, and would add up to the first part if second order were exact.", "Orbital moments are means over a site's atoms, projected on orthogonalised (Löwdin) atomic orbitals, in second variation, and positive where parallel to the atom's spin.", "The dipolar part is summed over the spin density of the run without spin–orbit coupling. It leaves out each atom's field on itself, taking an atom to be all the points that lie nearest to it.", "In its projected form, r²SCAN sees the spin density only along the direction that is being tested, so a tilt of the spins away from that direction has no exchange field.", "The finest k-mesh has 2,016 points. The directions' energies are summed on it by tetrahedra, which have no smearing but converge more slowly with the k-mesh. The density, the spin and orbital moments and the elements' shares have a Gaussian smearing of 0.1 eV. The PAW data and the cutoff, of 561 eV, are the defaults of the DFT code.", "The remaining notes are on the crystal's structure and ground state.", "A non-collinear magnetic order, of which none was calculated, is likely to be lower.", "In its magnetic order, a distortion strains the crystal by up to 0.6% and shifts atoms by up to 0.07 Å, which is averaged out in the structure that is given."]}, "run_times": {"this_property": ["r²SCAN single point (24 atoms, 252 k-points, spin-polarised): 2.8 min on 4 vCPUs (Intel Xeon).", "NumPy and SciPy, dipolar sum over the spin density: 33 s on 4 vCPUs (Intel Xeon).", "r²SCAN single point with force-theorem magnetic anisotropy, continued from the converged state (24 atoms, 252 k-points, 2,016-point k-mesh for the non-self-consistent bands, spin-polarised): 23 min on 4 vCPUs (Intel Xeon).", "Together these used 1.7 vCPU-hours."]}}